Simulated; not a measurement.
{"conductor": "CoAl (CsCl type)", "space_group": "Pm-3m (221)", "shape": "a free-standing (110) film", "atoms_in_the_bare_cut's_repeat": "Al12Co12", "nominal_thickness_nm_at_PBEsol's_lattice": 2.4, "series": ["The (110) films of CoAl (CsCl type)"], "about": "The ballistic conductance counts the channels that are open along the current, with the atoms at rest. It's the most that this perfect periodic structure could pass, with ideal contacts, and isn't a resistivity: a real line conducts far less once it's longer than a mean free path, and roughness can scatter its surface's states most.", "method": "Plane-wave PAW DFT in VASP, in PBEsol, r²SCAN and RPBE, at 450 eV, with the datasets Al and Co, about 15 Å of vacuum and no dipole correction. The structure is PBEsol's, and in r²SCAN and RPBE it's scaled evenly to that method's own bulk volume, without being relaxed again. The self-consistent run, which gives the work function, has a Gaussian smearing of 0.06 eV, and k-points that span 60 Å or more. In its fixed potential we took the bands and their slopes at 1624 k-points in PBEsol, on a mesh that is 3 times as fine near the Fermi level. Our own script then continued each level linearly across its cell of that mesh, found the chemical potential at 300 K, and averaged the number of open channels over the electrons' energies. The bulk's values are calculated likewise, along the same direction. The nominal thickness is that of a layer that holds the conductor's atoms at the bulk's mean volume for an atom. The excess energy is at 0 K, over as much of the bulk crystal as its atoms make. 1 fΩ m² is 10⁻¹⁵ Ω m², and one quantum is 77.5 µS.", "structure_found_by": "It's a flat cut through the crystal. It keeps PBEsol's bulk lattice along its plane, in the shortest repeat. PBEsol relaxed all its atoms, both as cut and from a shaken start with no symmetry. The shaken one ended no lower, to within 8 meV, so PBEsol then relaxed the other. Longer repeats and other packings weren't searched, so it needn't be the lowest form, and a real film might reconstruct or break up. PBEsol's relaxation has 0.1 eV of smearing, and k-points that span 40 Å or more. With those it also tried a start with parallel moments and one with mixed signs. No moment of 0.1 μB stayed that lowers the cell by 3 meV, so the final runs start with no spin.", "tests": "Our sums gave free electrons' exact conductance within 1% in one, two and three dimensions, but they can miscount at a node or a small gap, usually upwards, unless the mesh there is very fine. Several metals' bulk conductances are within about 1% of those that a second code, our DFT code, gave by another method, and CoSi's and CuAl2's within 3%. A finer mesh moved most tested bulks' by at most about 1%. In seven films, of Cu, Ru, Mo, NiAl, MoP, CoSi and NbAs, a cutoff of 600 eV, 5 Å more vacuum, denser k-points or a finer mesh for the bands moved r²SCAN's conductance by at most 1.1%, its excess energy by 0.4% and its work function by 0.03 eV (0.7%). ", "lab_check": "The conductance hasn't been checked against measurements. The work functions missed our check, on 24 clean faces of ten elements, in films of 1.5 nm or more, against Derry, Kern and Worth's recommended values (as arXiv:1902.07811 quotes them). On average r²SCAN's were 0.28 eV (5.9%) off, PBEsol's 0.20 eV (4.2%) and RPBE's 0.41 eV (8.7%), mostly too low, where our mark was 5%. Their changes between faces were 38 to 43% off, against a mark of 35%, though about 89% had the right sign.", "results": {"PBEsol": {"ballistic_conductance_along": {"[001]": {"in_quanta_of_2e2_over_h_per_nm_of_width": 16.4, "per_area_of_the_cross_section_per_fOhm_m2": 0.529, "the_bulk's_per_fOhm_m2": 0.486, "over_the_bulk's": 1.09, "quanta_with_the_chemical_potential_shifted_by_eV": {"-0.2": 17.5, "-0.1": 16.4, "+0.1": 17.8, "+0.2": 21.4}, "conductivity_over_the_bulk's_if_all_states_had_one_lifetime": 0.851}, "[1-10]": {"in_quanta_of_2e2_over_h_per_nm_of_width": 11.2, "per_area_of_the_cross_section_per_fOhm_m2": 0.361, "the_bulk's_per_fOhm_m2": 0.436, "over_the_bulk's": 0.829, "quanta_with_the_chemical_potential_shifted_by_eV": {"-0.2": 13.2, "-0.1": 11.2, "+0.1": 13.1, "+0.2": 17.3}, "conductivity_over_the_bulk's_if_all_states_had_one_lifetime": 0.664}}, "density_of_states_at_the_chemical_potential_per_eV_and_atom_of_the_conductor": 0.378, "the_bulk's_density_of_states": 0.343, "work_function_eV": 4.95, "excess_energy_eV_per_atom": 0.141, "excess_energy_per_nominal_surface_J_m2": 2.4}, "r²SCAN": {"lengths_scaled_by": 0.9994, "ballistic_conductance_along": {"[001]": {"in_quanta_of_2e2_over_h_per_nm_of_width": 14.8, "per_area_of_the_cross_section_per_fOhm_m2": 0.479, "the_bulk's_per_fOhm_m2": 0.416, "over_the_bulk's": 1.15, "quanta_with_the_chemical_potential_shifted_by_eV": {"-0.2": 16.1, "-0.1": 15.7, "+0.1": 15.9, "+0.2": 18.7}, "conductivity_over_the_bulk's_if_all_states_had_one_lifetime": 0.882}, "[1-10]": {"in_quanta_of_2e2_over_h_per_nm_of_width": 10.1, "per_area_of_the_cross_section_per_fOhm_m2": 0.326, "the_bulk's_per_fOhm_m2": 0.379, "over_the_bulk's": 0.86, "quanta_with_the_chemical_potential_shifted_by_eV": {"-0.2": 12.0, "-0.1": 11.3, "+0.1": 10.8, "+0.2": 13.7}, "conductivity_over_the_bulk's_if_all_states_had_one_lifetime": 0.677}}, "density_of_states_at_the_chemical_potential_per_eV_and_atom_of_the_conductor": 0.352, "the_bulk's_density_of_states": 0.299, "work_function_eV": 4.9, "excess_energy_eV_per_atom": 0.142, "excess_energy_per_nominal_surface_J_m2": 2.43}, "RPBE": {"lengths_scaled_by": 1.0172, "ballistic_conductance_along": {"[001]": {"in_quanta_of_2e2_over_h_per_nm_of_width": 15.9, "per_area_of_the_cross_section_per_fOhm_m2": 0.507, "the_bulk's_per_fOhm_m2": 0.467, "over_the_bulk's": 1.09, "quanta_with_the_chemical_potential_shifted_by_eV": {"-0.2": 16.9, "-0.1": 16.1, "+0.1": 17.7, "+0.2": 21.7}, "conductivity_over_the_bulk's_if_all_states_had_one_lifetime": 0.843}, "[1-10]": {"in_quanta_of_2e2_over_h_per_nm_of_width": 10.9, "per_area_of_the_cross_section_per_fOhm_m2": 0.347, "the_bulk's_per_fOhm_m2": 0.419, "over_the_bulk's": 0.829, "quanta_with_the_chemical_potential_shifted_by_eV": {"-0.2": 13.0, "-0.1": 11.3, "+0.1": 13.0, "+0.2": 17.5}, "conductivity_over_the_bulk's_if_all_states_had_one_lifetime": 0.662}}, "density_of_states_at_the_chemical_potential_per_eV_and_atom_of_the_conductor": 0.409, "the_bulk's_density_of_states": 0.374, "work_function_eV": 4.73, "excess_energy_eV_per_atom": 0.119, "excess_energy_per_nominal_surface_J_m2": 1.96}}, "agreement_on_the_conductance_per_area": {"[001]": {"range_across_methods_as_percent_of_their_mean": 10, "it_is": "above the bulk's in every method"}, "[1-10]": {"range_across_methods_as_percent_of_their_mean": 10, "it_is": "below the bulk's in every method"}}, "inside_the_film": {"about": "In PBEsol. The shares of the conductance along [001] weigh each state by its projections on the atoms' spheres, which favour d orbitals.", "layers": 12, "spacings_of_the_top_layers_in_the_bulk_and_here_A": [[1.996, 2.012], [1.996, 1.991], [1.996, 1.996]], "percent_of_the_conductance_by_layer_from_the_top": [["AlCo", 16.5], ["AlCo", 8.5], ["AlCo", 6.5], ["AlCo", 5.8], ["AlCo", 6.3], ["AlCo", 6.4], ["AlCo", 6.4], ["AlCo", 6.3], ["AlCo", 5.8], ["AlCo", 6.5], ["AlCo", 8.5], ["AlCo", 16.5]]}, "structure_in_PBEsol": {"repeat_A": [[2.8232, 0.0, 0.0], [0.0, 3.9926, 0.0]], "currents'_directions": {"[001]": [1.0, 0.0, 0.0], "[1-10]": [0.0, 1.0, 0.0]}, "atoms_A": [["Al", 1.412, 0.0, 7.412], ["Co", 0.0, 1.996, 7.611], ["Al", 1.412, 1.996, 9.513], ["Co", 0.0, 0.0, 9.534], ["Al", 1.412, 0.0, 11.503], ["Co", 0.0, 1.996, 11.527], ["Al", 1.412, 1.996, 13.506], ["Co", 0.0, 0.0, 13.515], ["Al", 1.412, 0.0, 15.505], ["Co", 0.0, 1.996, 15.507], ["Al", 1.412, 1.996, 17.502], ["Co", 0.0, 0.0, 17.502], ["Al", 1.412, 0.0, 19.498], ["Co", 0.0, 1.996, 19.498], ["Al", 1.412, 1.996, 21.495], ["Co", 0.0, 0.0, 21.493], ["Al", 1.412, 0.0, 23.494], ["Co", 0.0, 1.996, 23.485], ["Al", 1.412, 1.996, 25.497], ["Co", 0.0, 0.0, 25.473], ["Al", 1.412, 0.0, 27.487], ["Co", 0.0, 1.996, 27.466], ["Al", 1.412, 1.996, 29.588], ["Co", 0.0, 0.0, 29.389]]}, "run_times": ["PBEsol relaxation of a bulk crystal, in VASP (2 atoms): 5 s on 16 vCPUs (AMD EPYC).", "PBEsol bands of a bulk crystal, in VASP (2 atoms): 82 s on 16 vCPUs (AMD EPYC).", "r²SCAN relaxation of a bulk crystal, in VASP, 2 runs (2 atoms): 16 to 30 s each on 16 vCPUs (AMD EPYC).", "r²SCAN bands of a bulk crystal, in VASP (2 atoms): 194 s on 16 vCPUs (AMD EPYC).", "RPBE relaxation of a bulk crystal, in VASP, 2 runs (2 atoms): 6 to 12 s each on 16 vCPUs (AMD EPYC).", "RPBE bands of a bulk crystal, in VASP (2 atoms): 70 s on 16 vCPUs (AMD EPYC).", "PBEsol relaxation of a film, in VASP, 3 runs (24 atoms): 454 to 1,302 s each on 16 vCPUs (AMD EPYC, Intel Xeon).", "PBEsol single point of a film, in VASP, 2 runs (24 atoms): 1,333 to 1,501 s each on 16 vCPUs (AMD EPYC, Intel Xeon).", "PBEsol bands of a film, in VASP (24 atoms): 7,484 s on 16 vCPUs (AMD EPYC).", "PBEsol single point of a bulk crystal, in VASP (2 atoms): 19 s on 16 vCPUs (AMD EPYC).", "r²SCAN bands of a film, in VASP (24 atoms): 13,051 s on 16 vCPUs (Intel Xeon).", "r²SCAN single point of a bulk crystal, in VASP (2 atoms): 67 s on 16 vCPUs (AMD EPYC).", "RPBE bands of a film, in VASP (24 atoms): 8,762 s on 16 vCPUs (AMD EPYC).", "RPBE single point of a bulk crystal, in VASP (2 atoms): 67 s on 16 vCPUs (AMD EPYC)."]}